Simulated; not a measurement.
{"title": "A matched pair for the selective deposition of Ru: RuCp₂, with no inhibitor, on H-covered Ru and on SiO₂", "precursor": "RuCp₂ [bis(cyclopentadienyl)ruthenium]", "co-reactant": "H₂ [hydrogen]", "series": ["Selective deposition: RuCp₂ [bis(cyclopentadienyl)ruthenium], with no inhibitor, on two surfaces. The first is each member in turn, and the second is amorphous SiO₂ with 4.1 OH per nm²", "Selective deposition: each precursor, with no inhibitor, on two surfaces. The first is Ru(0001), with a full layer of H in fcc hollows, and the second is amorphous SiO₂ with 4.1 OH per nm²"], "method": "Plane-wave PAW DFT, on periodic slabs. Learned potentials quenched any glass and proposed the poses and paths, and r²SCAN+rVV10 refined the lowest, so it gives the structures, bond lengths and charges. The other functionals' energies are single points on those structures, with hybrids only where the slab has a gap. A lower pose or path may exist, and only a few sorts of first reaction were searched.", "known_errors": "Such calculations failed our test of whether they predict a measured selectivity. A kinetic rule, which we fixed beforehand, turned their energies into a call of growth on one surface, on the other, or with no selectivity. It was right for 22 of 50 published cases (44%), where always saying “no selectivity” is right for 25. Of the 25 selective cases it got 6 and had 3 backwards, and it called 9 of the other 25 selective. Where all the functionals agreed it was right for 19 of 38. On 24 further cases it got 11, as does that same guess. This tests the slabs, the energies and that rule together, and says nothing of any one energy's accuracy. The simpler comparisons of rates that are given here weren't tested themselves, and neither they nor the methods' agreement should be read as a forecast of whether or where a film grows. Each surface is one small, ideal patch, which is taken to stay as it is. A rate is that of the most reactive site that was found, however scarce, so a face with few such sites can seem as reactive as one with many. Steps, grain boundaries, dirt, later reactions, the precursor's decomposition in the gas and the growth of nuclei are left out, so a ratio of first steps' rates isn't a film's selectivity. This method's transition states missed our check against measurements: r²SCAN+rVV10 put 18 of 19, mostly of small molecules on silicon and metals, lower against the gas than experiments do, and was off by 0.38 eV on average (76% of their mean size, or 3.7 decades in a rate at 250 °C), and rev-vdW-DF2 by 0.30 eV (59%). A second check judged r²SCAN+rVV10's mean errors by pass marks that we fixed beforehand. Its measurements are mostly of small molecules, and its desorptions mostly of weakly bound ones, near 200 K. The 55 free-energy barriers to desorption from metals were 22% off, mostly too high, which passes, but is no better than guessing one value for all (rev-vdW-DF2 was 30% off, mostly too low, and misses). Without Au and Ag r²SCAN+rVV10's error is 32%, which would miss. The 31 on bare oxides and graphite were 18% off, which passes (rev-vdW-DF2 was 29% off, and misses). The 20 prefactors of desorption were 1.5 decades off, mostly too high, which only just passes, but is no better than guessing one value for all. The 16 free-energy barriers to a first reaction on metals were 26% off, mostly too low, which misses (rev-vdW-DF2 was 26% off, mostly too low, and misses). The 14 free-energy barriers to a layer's decomposition on metals were 51% off, mostly too high, which misses, and is no better than guessing one value for all (rev-vdW-DF2 was 50% off, and misses). The worst was four times too high, in a perfect layer that left its fragments no free site, and 3 more layers gave no value. The 10 chances that a precursor reacts at a collision were 4.2 decades off, too high in 8, which misses, and is no better than guessing one value for all (rev-vdW-DF2 was 4.0 decades off, too high in 8, and misses). About half of those references are our estimates from the dose that saturates a face, whereas the calculation is for its best site. The 12 chances that H₂ or CH₄ reacts at a collision with a metal were 1.6 decades off, too high in 12, which passes (rev-vdW-DF2 was 1.0 decades off, too high in 10, and passes). The 43 full layers' densities were 27% off, which misses. On metals the outcome was right for 42 of 43 molecules that react on heating, and 18 of 27 that leave whole, which misses. Another 5 of its slowest cases hadn't ended. No rate was checked for a precursor of Mo, Ru or Hf, on a native oxide, or for any precursor on a layer. The SiO₂ slab isn't in its lowest form. The values here count from the slab as it was prepared, unless they say otherwise.", "definitions": "Energies are electronic ones, in eV, with no zero-point term. A binding energy, a top and a reaction energy count from the surface and the molecule apart, and are negative where they lie lower. A reaction's top is its highest saddle, or what stands in for one, and its products may lie higher still. Its barrier is that top above the whole molecule's bound state, as it's given. No barrier was searched between that state and the gas or a path's start, so the desorption barrier is taken as the binding's size. A reaction's values are those of the site where its path was followed, and its product may lie lower at another. A table of the fastest reaction's rates takes each method's own fastest at each temperature. A star marks what is bound to the surface, and ·H a molecule or ligand that has taken up a hydrogen.", "rates": {"about": "Rates are by transition-state theory, from each named method's energies on r²SCAN+rVV10's structures, with a value for each temperature. The spread is the range of the methods' logarithms. rev-vdW-DF2 and optB88-vdW are close kin, so their agreement shows little. Gases are ideal, with their translation, rigid rotation, symmetry number and spin. Calculated vibrations are r²SCAN+rVV10's harmonic ones, of the whole molecule and of the surface's light atoms that it engages. A small imaginary one counts as real, and any under 50 cm⁻¹ is raised to that. Estimated vibrations come from a rule of ours, which turns a gas's rigid motions into soft vibrations and is fitted to calculated ones, so their prefactors are only typical ones. On 919 calculated states, most of them outside that fit, it misses the free energy's thermal part by 12% on average (about 13-fold in a rate at 280 °C), and by far more with bulky ligands, so it's shifted to match a like calculated state where there is one. Every site is taken to cover 0.2 nm², to match the calculated one, to ignore its neighbours and to trap each molecule that strikes it while it's empty. Desorption follows from that by detailed balance. “At once” marks a constant over kT/h, about 10¹³ s⁻¹, where this theory fails and no spread is given. A reaction's rate is how fast an unreacted site is converted for good, if that were its only reaction. A product can fall back until its by-product leaves, or until a further step uses it up, which is assumed to take a second. Only the time that a site spends unreacted is counted, so a rate can exceed that step's. An H atom that splits off an arriving molecule on a metal is assumed not to return. The rate includes the wait for a molecule, so it can't exceed the collisions, and methods that all reach that limit may still differ on the barrier. Tunnelling, other conformers and a weakly bound molecule's free gliding are left out, so the spread isn't the whole error. These are single steps on an ideal face, and not rates of growth.", "celsius": [150, 250, 350], "pressures_Pa": {"precursor": 10, "co-reactant": 100}}, "surfaces": {"H-covered Ru": {"is": "Ru(0001), with a full layer of H in fcc hollows", "work_function_eV": {"r²SCAN+rVV10": 5.07}}, "SiO₂": {"is": "amorphous SiO₂ with 4.1 OH per nm²", "note": "This is one patch of 1.5 nm² of one glass, whose sites differ from each other and from other patches'. It has strained small rings, and hollows about 5 Å deep.", "slab's_band_edges_from_the_vacuum_eV": {"r²SCAN+rVV10": {"highest_filled": -8.15, "lowest_empty": -1.93}, "HSE06-D3(BJ)": {"highest_filled": -9.09, "lowest_empty": -1.75}}}}, "precursor_on_the_clean_surfaces": {"H-covered Ru": {"cell": "1.01 nm², 80 atoms before the gas, 3×3 k-points and 510 eV", "doubts": ["A ligand's leaving with one of the face's H wasn't among the sorts that were searched, and its top might be lower."], "whole_molecule": {"shortest_distances_Å": {"its H to the face's Ru": 3.01}, "bader_charge_of_the_bound_molecule_e": 0.06, "binding_energy_eV": {"r²SCAN+rVV10": -0.63, "rev-vdW-DF2": -0.52, "optB88-vdW": -0.67, "spread": "0.15 eV (24%)"}, "vibrations": "calculated", "desorption": {"log10_prefactor_per_second_at_250_C": 15.9, "log10_rate_constant_per_second": {"r²SCAN+rVV10": [9.7, 10.9, 11.7], "rev-vdW-DF2": [11.0, 12.0, 12.6], "optB88-vdW": [9.3, 10.6, 11.4], "spread": [1.7, 1.4, 1.2]}}}, "fastest_reaction_by_r²SCAN+rVV10_at_250_C": {"equation": "RuCp₂ → C₁₀H₉Ru* + H*, by C–H scission", "doubts": ["Some of these results are doubtful; see the notes after them."], "sort": "scission of one of its C–H bonds", "lengths_at_its_top_Å": {"C–H, parting": 1.63}, "bader_charge_of_the_gas's_atoms_at_its_end_e": 0.05, "barrier_eV": {"r²SCAN+rVV10": 1.44, "rev-vdW-DF2": 1.46, "optB88-vdW": 1.59, "spread": "0.15 eV (10%)"}, "top_eV": {"r²SCAN+rVV10": 0.81, "rev-vdW-DF2": 0.95, "optB88-vdW": 0.92, "spread": "0.14 eV (17%)"}, "reaction_energy_eV": {"r²SCAN+rVV10": 0.55, "rev-vdW-DF2": 0.7, "optB88-vdW": 0.63, "spread": "0.15 eV (27%)"}, "vibrations": "calculated", "log10_prefactor_per_second_at_250_C": 12.4, "notes_on_the_results": {"doubts": ["By r²SCAN+rVV10 at 250 °C its H could return within a second, so its rate holds only if that H is carried off.", "Its reaction energy is that of a lower form of the product, to which no way was calculated."]}}, "log10_rate_of_the_fastest_reaction_per_site_per_second": {"r²SCAN+rVV10": [-8.4, -6.8, -5.6], "rev-vdW-DF2": [-10.1, -8.1, -6.7], "optB88-vdW": [-9.7, -7.8, -6.5], "spread": [1.7, 1.3, 1.1]}, "other_reactions": [{"equation": "RuCp₂ → Ru(C₅H₅)* + C₅H₅*", "doubts": ["Some of these results are doubtful; see the notes after them."], "r²SCAN+rVV10": {"top_eV": 1.48, "reaction_energy_eV": 0.19}, "notes_on_the_results": {"doubts": ["At 250 °C its product mostly falls back.", "One of its bonds parts where no saddle was located, so its saddle is that of another stage.", "Its saddle is very loose, or another motion's.", "Its reaction energy is that of a lower form of the product, to which no way was calculated."]}}]}}, "co_reactant_on_the_clean_surface": {"H-covered Ru": {"cell": "1.01 nm², 80 atoms before the gas, 3×3 k-points and 510 eV", "whole_molecule": {"shortest_distances_Å": {"its H to the face's Ru": 3.38}, "bader_charge_of_the_bound_molecule_e": -0.01, "binding_energy_eV": {"r²SCAN+rVV10": -0.04, "rev-vdW-DF2": -0.04, "optB88-vdW": -0.06, "spread": "0.02 eV"}, "vibrations": "calculated", "desorption": {"log10_prefactor_per_second_at_250_C": 11.2, "log10_rate_constant_per_second": {"r²SCAN+rVV10": [11.7, 11.7, 11.6], "rev-vdW-DF2": [11.7, 11.7, 11.6], "optB88-vdW": [11.6, 11.5, 11.5], "spread": [0.1, 0.2, 0.1]}}}, "fastest_reaction_by_r²SCAN+rVV10_at_250_C": {"equation": "H₂ → H* + H*", "doubts": ["Some of these results are doubtful; see the notes after them."], "sort": "scission of its H–H bond", "lengths_at_its_top_Å": {"H–H, parting": 1.41}, "bader_charge_of_the_gas's_atoms_at_its_end_e": -0.11, "barrier_eV": {"r²SCAN+rVV10": 0.73, "rev-vdW-DF2": 0.85, "optB88-vdW": 1.01, "spread": "0.28 eV (38%)"}, "top_eV": {"r²SCAN+rVV10": 0.69, "rev-vdW-DF2": 0.8, "optB88-vdW": 0.95, "spread": "0.26 eV (38%)"}, "reaction_energy_eV": {"r²SCAN+rVV10": 0.49, "rev-vdW-DF2": 0.62, "optB88-vdW": 0.72, "spread": "0.23 eV (47%)"}, "vibrations": "calculated", "log10_prefactor_per_second_at_250_C": 9.1, "notes_on_the_results": {"doubts": ["By r²SCAN+rVV10 at 250 °C its H could return within a second, so its rate holds only if that H is carried off.", "Its reaction energy is that of a lower form of the product, to which no way was calculated."]}}, "log10_rate_of_the_fastest_reaction_per_site_per_second": {"r²SCAN+rVV10": [-4.2, -2.7, -1.7], "rev-vdW-DF2": [-5.6, -3.8, -2.6], "optB88-vdW": [-7.4, -5.2, -3.8], "spread": [3.2, 2.5, 2.1]}}}, "co_reactant_on_what_the_precursor_leaves_at_250_C": {"SiO₂": {"the_fragment": "It's the product of O–H* + RuCp₂ → O–Ru(C₅H₅)* + CpH. The fragment is taken as given. An atom that is called the face's may be the fragment's.", "cell": "1.45 nm², 111 atoms before the gas, 1×1 k-points and 540 eV", "whole_molecule": {"shortest_distances_Å": {"its H to the face's Ru": 1.76}, "its_most_stretched_bond": "H–H, by 13%", "bader_charge_of_the_bound_molecule_e": -0.02, "binding_energy_eV": {"r²SCAN+rVV10": -0.39, "rev-vdW-DF2": -0.32, "optB88-vdW": -0.32, "HSE06-D3(BJ)": -0.38, "ωB97M-V": -0.4, "spread": "0.08 eV (21%)"}, "vibrations": "calculated", "desorption": {"log10_prefactor_per_second_at_250_C": 15.2, "log10_rate_constant_per_second": {"r²SCAN+rVV10": [11.8, 12.4, 12.9], "rev-vdW-DF2": [12.6, "at once", "at once"], "optB88-vdW": [12.6, "at once", "at once"], "HSE06-D3(BJ)": [11.9, 12.5, 13.0], "ωB97M-V": [11.7, 12.3, 12.8], "spread": [0.9, null, null]}}}, "fastest_reaction_by_r²SCAN+rVV10_at_250_C": {"equation": "Ru(C₅H₅)* + H₂ → RuH* + CpH", "doubts": ["Some of these results are doubtful; see the notes after them."], "sort": "transfer of its hydrogen to the fragment's C₅H₅", "lengths_at_its_top_Å": {"H–H, parting": 3.1, "H–C, forming": 1.1, "Ru–H, forming": 1.58}, "barrier_eV": {"r²SCAN+rVV10": 1.33, "rev-vdW-DF2": 1.29, "optB88-vdW": 1.24, "HSE06-D3(BJ)": 1.42, "ωB97M-V": 1.52, "spread": "0.28 eV (21%)"}, "top_eV": {"r²SCAN+rVV10": 0.94, "rev-vdW-DF2": 0.97, "optB88-vdW": 0.92, "HSE06-D3(BJ)": 1.04, "ωB97M-V": 1.13, "spread": "0.21 eV (22%)"}, "reaction_energy_with_the_by_product_in_the_gas_eV": {"r²SCAN+rVV10": 4.0, "rev-vdW-DF2": 4.14, "optB88-vdW": 4.1, "HSE06-D3(BJ)": 3.87, "ωB97M-V": 3.74, "spread": "0.40 eV (10%)"}, "the_same_with_the_product_settled_to_a_lower_form_which_the_rates_do_not_use_eV": {"r²SCAN+rVV10": 2.6, "rev-vdW-DF2": 2.95, "optB88-vdW": 2.92, "HSE06-D3(BJ)": 2.49, "ωB97M-V": 2.49, "spread": "0.46 eV (18%)"}, "desorption_barrier_of_the_by_product_eV": {"r²SCAN+rVV10": 4.0, "rev-vdW-DF2": 4.05, "optB88-vdW": 4.04, "HSE06-D3(BJ)": 3.75, "ωB97M-V": 3.51, "spread": "0.54 eV (14%)"}, "vibrations": "calculated", "log10_prefactor_per_second_at_250_C": 12.4, "notes_on_the_results": {"doubts": ["By r²SCAN+rVV10 at 250 °C its product mostly falls back, so its rate rests on the assumed further step, and would be higher if that is quicker.", "Another proposed path, which might be lower, came to nothing in DFT."]}}, "log10_rate_of_the_fastest_reaction_per_site_per_second": {"r²SCAN+rVV10": [-12.3, -11.9, -11.7], "rev-vdW-DF2": [-13.2, -12.7, -12.3], "optB88-vdW": [-12.9, -12.4, -12.1], "HSE06-D3(BJ)": [-13.6, -12.9, -12.5], "ωB97M-V": [-15.0, -14.1, -13.5], "spread": [2.7, 2.2, 1.8]}, "other_reactions": [{"equation": "Ru(C₅H₅)* + H₂ → RuH(C₅H₅)* + H*, with that H on an atom that held the fragment", "r²SCAN+rVV10": {"top_eV": 0.51, "reaction_energy_eV": 0.4}, "notes_on_the_results": {"doubts": ["At 250 °C its product mostly falls back."]}}]}}, "comparison": {"about": "These are calculated steps on ideal slabs, and no forecast of whether or where a film grows, even where the methods agree. A rule that we built on such steps called 22 of 50 published cases of selective deposition rightly (44%), where always saying “no selectivity” gets 25. What follows comes from the same states as the rates above. The precursor's uptake is how often an empty site gains it for at least a second. Where the bound molecule stays that long, every collision is assumed to count, less any that a calculated saddle before that state turns back. Otherwise it's the collisions times the chance of its likeliest reaction that leaves its central atom there. It has a range where a product can fall back or carry that atom off, or where the whole molecule, if it ignored its neighbours, would fill most sites but leaves within a second, as the further step that uses that state up takes a second or no time. Where r²SCAN+rVV10 has a by-product leave within that second, its calculated exit is the further step, and gives no range.", "log10_of_the_precursor's_uptake_on_H-covered Ru_over_that_on_SiO₂": {"r²SCAN+rVV10": ["-0.3 to 4.6", 3.7, 2.5], "rev-vdW-DF2": ["-1.2 to 3.1", 2.3, 1.3], "optB88-vdW": ["-5.6 to -0.9", -0.4, -1.0], "spread": [5.5, 4.1, 3.5]}, "at_250_C": "By r²SCAN+rVV10, on H-covered Ru the precursor is taken up by reacting (RuCp₂ → C₁₀H₉Ru* + H*, by C–H scission), at about 10^-7 s⁻¹. On H-covered Ru that holds only if the H that it loses doesn't return, which is unlikely unless it reacts further, as the step is uphill in free energy even with that H gone as H₂. On H-covered Ru every H is taken to stay, but some may leave as H₂ at this temperature, and the uptake at the freed atoms, which is left out, could be far faster and so overturn any lead of the other face's. On SiO₂ the precursor is taken up by reacting (O–H* + RuCp₂ → O–Ru(C₅H₅)* + CpH), at under 10^-10 s⁻¹. Its calculated uptake is at least tenfold faster on H-covered Ru by r²SCAN+rVV10 and rev-vdW-DF2, but within tenfold on the two by optB88-vdW. It's under 10^-4 s⁻¹ on both by all 3 methods."}, "run_times": {"about": "Measured hours of all the calculations that this pair draws on, most of which other records share. A card is a GPU.", "programs": ["dft", "dft", "PET-MAD-S 1.6.0", "simple-dftd3 1.7"], "r²SCAN+rVV10": {"core_hours": 852.19}, "rev-vdW-DF2": {"core_hours": 44.54}, "optB88-vdW": {"core_hours": 50.92}, "HSE06-D3(BJ)": {"core_hours": 29.04, "card_hours": 0.06}, "ωB97M-V": {"core_hours": 95.82, "card_hours": 0.15}, "searches, and other runs": {"core_hours": 192.19, "card_hours": 0.12}}}